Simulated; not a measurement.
{"material": "amorphous Lu₄₀Hf₃₇Al₂₃ oxide", "family": "amorphous high-κ oxides", "design": {"base": "Al", "second": "Hf", "second_percent": 37, "third": "Lu", "third_percent": 40, "fourth": null, "fourth_percent": 0, "nitrogen": 0}, "nominal_atomic_percent": {"Al": 8.57, "Hf": 13.78, "Lu": 14.9, "O": 62.76}, "method": "One cell of this glass, which learned potentials quenched from the melt and DFT then relaxed. One cell's values scatter about the glass's. Springs kept the hot anions from pairing. So fast a quench leaves more disorder than a real glass has, and the composition may really crystallise or unmix. VASP then calculated the cells in r²SCAN+rVV10 at one k-point, without spin. A cell counts as relaxed if no force is over 0.15 eV/Å. A learned potential proposes how the ions follow a strain or a field, and directions in which it slides are pinned. That can leave one cell's modulus a fifth too high. The moduli are Voigt's averages, an upper bound. Neighbours are counted within 1.32 times the cation's usual distance to its three nearest anions, and their means are over the cations. The mean bond length averages each kind of bond's median. The formation energy is from the elements' crystals and molecules, whose runs had their own cutoff and k-meshes, with no correction. The electrons' responses are plain r²SCAN's. The spectrum is of independent electrons on a finer mesh, with the empty bands raised by HSE06's shift. Tauc's line is fitted where α is 30,000 to 200,000 per cm, and no gap is given where it ends well below the cells' lowest transitions. The index is at 633 nm, from ε∞ in a finite field, with that spectrum's dispersion.", "check_against_measurements": {"summary": "Against measurements on dense films and bulk glasses of oxides and oxynitrides, this method's mean error, and its root-mean-square error in a change, were: density 1% low and 5% (45 cases); Young's modulus 18% low and 21% (29 cases); index 1% high and 3% (34 cases); dielectric constant κ 3% low and 37% (76 cases); Tauc gap 13% low and 23% (31 cases, and 1 with no value). Over amorphous materials of all sorts, they were 1% high and 2% for 50 bond lengths, and 1% high and 13% for 53 coordination numbers. No formation energy or thermal conductivity was compared.", "properties": {"density": {"bar": "met", "least_change_taken_as_resolved": "12%"}, "Young's modulus": {"bar": "missed, with an error in a change of 21% (23% among films), against a bar of 11% and 64% for predicting no change", "least_change_taken_as_resolved": "26%"}, "refractive index": {"bar": "missed, with an error in a change of 4.1% among films, against a bar of 3.5% and 19% for predicting no change", "least_change_taken_as_resolved": "7%"}, "dielectric constant κ": {"bar": "missed, with an error in a change of 37% (45% among films), against a bar of 15% and 90% for predicting no change", "least_change_taken_as_resolved": "57%"}, "Tauc gap": {"bar": "missed, with an error in a change of 23%, against a bar of 9% and 39% for predicting no change", "least_change_taken_as_resolved": "26%"}, "mean bond length": {"bar": "missed, with an error in a change of 2.7% among films, against a bar of 2% and 22% for predicting no change", "least_change_taken_as_resolved": "4%"}, "mean coordination number": {"bar": "missed, with an error in a change of 13% (15% among films), against a bar of 10% and 69% for predicting no change", "least_change_taken_as_resolved": "17%"}}}, "atoms_in_the_cell": {"Al": 8, "Hf": 14, "Lu": 16, "O": 64}, "density_g_per_cm3": 8.39, "youngs_modulus_gpa": 131.727, "mean_coordination": 6.0, "mean_bond_length_angstrom": 2.118, "formation_energy_ev_per_atom": -3.642, "static_dielectric_constant": 15.912, "refractive_index": 1.976, "tauc_gap_ev": 5.429, "bulk_modulus_gpa": 108.263, "shear_modulus_gpa": 50.773, "electronic_dielectric_constant": 3.805, "hse06_gap_between_levels_at_gamma_ev": 5.198, "failures": [], "structure_from_the_learned_potential": {"cubic_cell_side_angstrom": 10.944, "positions_angstrom": {"Al": [[10.112, 2.348, 7.742], [10.384, 6.257, 0.69], [1.157, 10.873, 7.14], [3.452, 1.566, 8.142], [6.01, 5.442, 3.778], [8.841, 7.079, 6.281], [5.209, 10.495, 9.741], [7.259, 2.574, 3.084]], "Hf": [[4.585, 9.614, 6.874], [7.927, 5.679, 9.004], [1.656, 3.277, 6.036], [7.665, 8.859, 8.919], [5.632, 6.733, 6.373], [2.097, 2.495, 3.101], [4.272, 0.086, 2.102], [9.348, 10.073, 6.431], [8.429, 4.033, 5.872], [0.059, 8.275, 9.445], [9.649, 9.977, 1.129], [1.745, 10.317, 4.221], [2.258, 5.555, 1.01], [4.985, 1.977, 5.106]], "Lu": [[3.989, 7.922, 3.596], [7.194, 10.138, 3.845], [4.28, 4.41, 8.658], [9.984, 1.208, 3.606], [4.034, 2.842, 0.417], [10.474, 4.617, 3.303], [8.693, 7.201, 3.135], [6.246, 8.245, 1.011], [1.788, 8.005, 6.525], [7.021, 4.721, 0.968], [2.2, 0.036, 10.413], [7.343, 1.068, 0.288], [6.765, 1.513, 7.56], [0.865, 5.053, 9.08], [1.261, 8.273, 1.883], [9.966, 2.978, 0.203]], "O": [[3.851, 7.604, 6.999], [6.197, 1.212, 3.622], [0.38, 9.784, 5.855], [0.056, 10.213, 2.902], [2.727, 10.071, 6.165], [8.417, 2.794, 7.556], [0.359, 4.687, 0.282], [2.76, 9.665, 2.585], [9.512, 0.848, 0.05], [5.633, 9.196, 8.554], [3.0, 3.933, 1.936], [1.976, 8.142, 4.375], [1.995, 1.517, 7.148], [6.751, 9.904, 10.677], [10.824, 3.072, 9.136], [8.428, 0.347, 2.341], [4.658, 2.577, 7.403], [7.915, 2.818, 1.435], [5.402, 1.448, 1.176], [8.766, 3.124, 3.997], [8.618, 0.334, 5.057], [1.27, 4.056, 4.233], [10.443, 0.65, 7.406], [3.348, 7.081, 1.736], [3.487, 0.79, 3.869], [0.736, 6.124, 2.303], [9.566, 8.345, 7.634], [6.106, 3.923, 2.963], [9.26, 9.151, 10.165], [6.051, 1.143, 9.488], [0.874, 6.966, 8.072], [5.568, 8.648, 5.341], [2.973, 2.109, 9.712], [5.386, 9.419, 2.659], [3.799, 10.846, 8.547], [2.614, 1.268, 1.392], [10.071, 7.904, 1.568], [9.067, 5.476, 1.744], [1.26, 9.75, 8.534], [8.93, 5.511, 7.253], [2.319, 4.455, 7.451], [5.406, 4.224, 10.57], [7.899, 8.909, 2.133], [7.315, 7.496, 7.318], [3.352, 3.059, 4.859], [8.619, 8.495, 5.063], [5.46, 0.356, 6.182], [7.078, 7.098, 10.216], [1.03, 1.306, 4.524], [6.645, 2.968, 5.671], [0.668, 9.71, 0.26], [5.952, 5.404, 7.896], [7.09, 5.664, 5.186], [10.542, 3.308, 6.275], [9.757, 6.433, 9.852], [2.809, 5.008, 10.108], [9.588, 5.956, 4.82], [8.238, 4.167, 10.169], [7.872, 10.53, 7.767], [1.075, 7.125, 10.868], [4.642, 6.124, 4.614], [0.117, 2.647, 2.274], [6.548, 6.524, 2.448], [4.05, 10.144, 0.14]]}}, "structure_relaxed_by_dft": {"cubic_cell_side_angstrom": 10.897, "positions_angstrom": {"Al": [[10.059, 2.345, 7.712], [10.33, 6.251, 0.686], [1.152, 10.819, 7.123], [3.46, 1.523, 8.085], [5.923, 5.376, 3.737], [8.869, 7.062, 6.287], [5.194, 10.426, 9.689], [7.217, 2.53, 3.054]], "Hf": [[4.573, 9.533, 6.853], [7.89, 5.601, 8.958], [1.636, 3.255, 6.009], [7.645, 8.775, 8.913], [5.647, 6.676, 6.317], [2.096, 2.535, 3.093], [4.277, 0.131, 2.115], [9.306, 10.034, 6.415], [8.383, 4.023, 5.839], [0.067, 8.265, 9.424], [9.571, 9.939, 1.157], [1.742, 10.318, 4.215], [2.271, 5.587, 1.013], [4.94, 1.969, 5.09]], "Lu": [[3.985, 7.891, 3.6], [7.112, 10.079, 3.892], [4.263, 4.37, 8.575], [9.927, 1.229, 3.624], [4.0, 2.889, 0.402], [10.424, 4.629, 3.296], [8.57, 7.169, 3.128], [6.096, 8.204, 0.983], [1.776, 7.914, 6.442], [6.995, 4.722, 0.955], [2.187, 0.044, 10.39], [7.301, 1.094, 0.224], [6.776, 1.448, 7.456], [0.862, 5.035, 9.053], [1.241, 8.265, 1.94], [9.936, 2.962, 0.235]], "O": [[3.855, 7.539, 6.936], [6.116, 1.189, 3.571], [0.385, 9.739, 5.838], [0.046, 10.19, 2.92], [2.731, 10.002, 6.127], [8.368, 2.811, 7.543], [0.37, 4.686, 0.307], [2.759, 9.669, 2.589], [9.472, 0.831, 0.042], [5.606, 9.091, 8.542], [3.002, 3.972, 1.962], [1.93, 8.099, 4.289], [2.007, 1.489, 7.099], [6.733, 9.862, 10.627], [10.802, 3.041, 9.099], [8.374, 0.373, 2.363], [4.647, 2.52, 7.299], [7.899, 2.807, 1.429], [5.381, 1.473, 1.129], [8.714, 3.137, 3.965], [8.528, 0.397, 5.11], [1.271, 4.089, 4.234], [10.396, 0.65, 7.383], [3.431, 7.098, 1.685], [3.456, 0.824, 3.868], [0.764, 6.119, 2.311], [9.552, 8.316, 7.62], [6.05, 3.872, 2.909], [9.218, 9.095, 10.155], [6.001, 1.119, 9.381], [0.881, 6.952, 8.049], [5.59, 8.58, 5.3], [2.988, 2.106, 9.635], [5.341, 9.4, 2.681], [3.797, 10.759, 8.49], [2.611, 1.303, 1.395], [10.007, 7.874, 1.587], [9.021, 5.464, 1.735], [1.258, 9.743, 8.538], [8.924, 5.482, 7.228], [2.306, 4.444, 7.416], [5.433, 4.198, 10.461], [7.81, 8.881, 2.124], [7.313, 7.435, 7.296], [3.331, 3.077, 4.84], [8.584, 8.481, 5.066], [5.463, 0.286, 6.086], [7.026, 7.006, 10.199], [1.027, 1.342, 4.537], [6.625, 2.945, 5.601], [0.651, 9.682, 0.288], [5.98, 5.32, 7.808], [7.057, 5.626, 5.099], [10.478, 3.281, 6.229], [9.711, 6.411, 9.809], [2.826, 4.945, 10.094], [9.564, 5.969, 4.831], [8.246, 4.109, 10.136], [7.841, 10.448, 7.766], [1.08, 7.111, 10.831], [4.581, 6.054, 4.606], [0.123, 2.652, 2.285], [6.453, 6.491, 2.433], [4.064, 10.093, 0.159]]}}, "run_times": ["melt and quench on the learned potential PET-MAD-S 1.6 (with VASP's single points, to correct its pressure), 6 runs (102 atoms): 10,967 to 13,220 s each on 4 vCPUs (AMD EPYC).", "r²SCAN+rVV10 relaxation in VASP, 6 runs (102 atoms): 1,483 to 3,365 s each on 16 vCPUs (AMD EPYC, Intel Xeon).", "r²SCAN response to a field in VASP, 4 runs (102 atoms): 1,562 to 7,819 s each on 16 vCPUs (AMD EPYC, Intel Xeon).", "r²SCAN+rVV10 force constants in VASP, 4 runs (102 atoms): 890 to 2,291 s each on 16 vCPUs (AMD EPYC, Intel Xeon).", "r²SCAN+rVV10 elastic constants in VASP, 6 runs (102 atoms): 1,748 to 3,504 s each on 16 vCPUs (AMD EPYC, Intel Xeon).", "HSE06 levels in VASP, 4 runs (102 atoms): 334 to 1,114 s each on 16 vCPUs (AMD EPYC, Intel Xeon).", "r²SCAN optical spectrum in VASP, 4 runs (102 atoms): 1,200 to 2,764 s each on 16 vCPUs (AMD EPYC, Intel Xeon)."]}